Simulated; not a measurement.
{"formula": "SnTe", "space_group": "Fm-3m", "property": "the gap in a hybrid that is tuned to an exact condition in this crystal", "method": {"name": "an optimally tuned hybrid, starting from the crystal as relaxed in r²SCAN", "program": "Our DFT code; Quantum ESPRESSO 7.5 and the patched development version 8.0dev_s227 for the tuning; Wannier90 4.0.3", "run_in": "an optimally tuned hybrid", "in_general": "It is a PBE-based variant of Wing et al.'s hybrid (arXiv:2012.03278). Exact exchange has a share 1/ε∞ at long range. At short range it is tuned until removing an electron from a valence Wannier function costs its level's depth. Elements beyond Ni bring spin–orbit coupling. On 16 simple solids' measured cells, ours missed measured gaps by 0.13 eV on average, 0.4 at worst, allowing for omitted zero-point motion. Quantum ESPRESSO gives the energies, Wannier90 the function, pydefect the images' term and our DFT code the bands. Our own scripts find the share and the function's level and spread, and take spin–orbit coupling and off-mesh edges from a simpler hybrid."}, "notes": ["The crystal as relaxed in r²SCAN was calculated, with no atom moved, in a hybrid based on PBE whose share of exact exchange changes smoothly with the distance between electrons, from one value to another, and is half-way at 1.3 Å. That distance, set by a range parameter of 0.2 per bohr, is held fixed. Quantum ESPRESSO and Wannier90 tuned the share, and our DFT code gave the bands."], "caution": "Some of these results are doubtful; see the notes after them.", "structure": {"cell": {"a": 6.37}, "sites": [["Sn", "4a", 0, 0, 0], ["Te", "4b", 0.5, 0.5, 0.5]], "relaxed_in": "r²SCAN", "starting_structure": "a measured one from the Crystallography Open Database"}, "values": {"band_gap_by_the_optimally_tuned_hybrid_in_eV": null, "excess_of_the_least_direct_gap_over_the_band_gap_by_the_optimally_tuned_hybrid_in_eV": null, "tuned_share_of_exact_exchange_at_short_range_in_%": 21.5, "spread_of_the_Wannier_function_that_it's_tuned_on_in_Å²": 4.38}, "notes_on_the_results": {"notes": ["At long range the share is 1.9%, the inverse of the electronic permittivity, which by perturbation theory in r²SCAN is 52.4.", "The share at short range was tuned on a Wannier function of the topmost isolated valence bands (4 per formula unit). Of the functions nearest to Te, which make up 73% of the levels near the valence top, it had the highest mean level in a first trial. Its centre is at Te, and its spread is 4.38 Å².", "In exact theory, taking an electron out of the highest filled level costs just that level's depth. A solid's bands are too spread out to show whether a hybrid obeys this, so it is asked of the function. In a cell of 26 atoms, with 0.04 eV added for the hole's periodic images, taking the electron out cost 0.01 eV more than the depth at a share of 21%, and 0.05 eV less than the depth at a share of 25%. A straight line through those gives the tuned share, 21.5%. An error of a tenth in the images' term would move that by 0.3 points.", "Band gap in the tuned hybrid, without spin–orbit coupling: 0.14 eV, direct, at L.", "The gap with the coupling isn't given. The coupling leaves r²SCAN with a gap of only 0.10 eV, so this calculation can't rule out that it inverts the bands, which this hybrid would misjudge."]}, "run_times": {"this_calculation": ["Our DFT code, r²SCAN DFPT permittivity and Born charges with their ground state (2 atoms, 8×8×8 k-mesh, 16×16×16 non-uniform k-mesh for the field's response in a reduced basis): 2.2 min on 4 vCPUs (Intel Xeon).", "pydefect, image-charge correction: 2 s on 4 vCPUs (AMD EPYC).", "Our DFT code, PBE-based global hybrid single point (2 atoms, 6×6×6 k-mesh): 13 s on 16 vCPUs (Intel Xeon).", "Our DFT code, PBE-based global hybrid single point with band energies, 4 runs (2 atoms, 6×6×6 k-mesh): from 7 s (bands at 2 k-points) to 25 s (bands at 3 k-points) on 16 vCPUs (Intel Xeon), summing to 53 s.", "Our DFT code, range-separated hybrid single point (2 atoms, 6×6×6 k-mesh): 5 s on 16 vCPUs (Intel Xeon)."]}}